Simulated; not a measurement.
{"material": "amorphous SiO₂/largely crystalline HfO₂ with an oxide layer of 50% Ge and 50% Lu", "family": "dipole layers between amorphous silica and largely crystalline hafnia", "design": {"dopant": "Ge", "codopant": "Lu", "share": 50}, "added_cations_1e14_per_cm2": {"Ge": 3.63, "Lu": 3.63}, "method": "Learned potentials made this structure. NEP89 quenched the two films, and PET-MAD relaxed them, and then, with every mass set to 25 u, melted the middle of the stack at 5000 K, held it at 3200 K for 4.5 ps, cooled it to 1400 K in 9 ps and then to 100 K, and relaxed it. r²SCAN at 500 eV (PAW, Γ point, dipole correction) then relaxed it for up to 12 steps, towards 0.12 eV/Å. Atoms tagged 0 stayed where the potentials put them, and those tagged 2 moved as one body. The undoped stacks' and crystalline oxides' values were calculated beforehand in the DFT code, with the same PAW files. A threshold shift is the vacuum step of a blank, which is the same stack with a layer of HfO₂, less this stack's.", "check_against_measurements": "This method missed its check: for six elements, differences between mean shifts were 0.32 V off, where 0.25 was allowed and predicting no change gives 0.44. That supports a large change's direction, and not its size. The other quantities are unchecked. No measured shift was compared for Ge. No measured shift was compared for Lu.", "limits": "There is no silicon channel, gate metal or fixed charge, and the layer was put at the interface by hand. The potentials have no explicit long-range electrostatics. PET-MAD's energies favour large dipoles more than r²SCAN's do, so it probably exaggerates differences between layers. The slab's free faces can set its gap. The melt's height is fixed by an assumed volume for each oxide, which the added thickness mostly repeats.", "note": "This is one small glass. Its step scatters from glass to glass by 0.6 to 1.2 V, depending on the layer, so only the mean of many is a prediction. A state's shares are as the DFT code divides it among the atoms, and another division would give other shares.", "zero_of_the_shifts": "The blank only adds HfO₂ to HfO₂, which should shift nothing, yet its vacuum step lies 0.26 ± 0.05 V from that of the stack with no layer, for an unknown cause. So the zero of these shifts is unsure by about that much, and those from the blank were mostly more negative than the measured ones. This layer's mean shift is negative from the blank and positive from the stack with no layer, so the calculation doesn't show which way it moves a threshold.", "threshold_shift_of_all_cells_V": {"mean": -0.124, "standard_error": 0.075, "cells": 124, "mean_from_the_stack_with_no_layer": 0.142}, "r2SCAN": {"vacuum_step_hafnia_less_silica_eV": -0.837, "slab_gap_eV": 3.443, "highest_filled_state_shares": {"Si": 0.0, "O": 0.95, "Hf": 0.05, "Lu": 0.0, "Ge": 0.0}, "lowest_empty_state_shares": {"Si": 0.04, "O": 0.61, "Hf": 0.1, "Lu": 0.05, "Ge": 0.2}, "threshold_shift_V": -0.559, "largest_force_left_eV_per_angstrom": 0.053, "dopants": {"Ge": {"effective_coordination_number": 3.86, "oxygen_bond_angstrom": 1.75, "share_of_its_oxygens_on_Si": 0.2, "share_of_its_oxygens_on_Hf": 0.67}, "Lu": {"effective_coordination_number": 5.44, "oxygen_bond_angstrom": 2.214, "share_of_its_oxygens_on_Si": 0.45, "share_of_its_oxygens_on_Hf": 0.6}}, "Si_O_Si_bridges": 41, "oxygens_on_one_Si": 14, "O_O_bonds": 0}, "structure_from_the_learned_potentials": {"cell_angstrom": [10.5, 10.5, 29.0], "elements": "Si O O Si O O O O O O O O O O Si O O O O Si O Si O Si O O O Si O O Si O Si Si O O O O O Si O O Si Si Si Si Si O O O O O O Si Si O O O Si Si Si Si O O O O O O Si Si O O O O Hf O O Hf Hf O O Hf O O O O O Hf Hf O O Hf Hf O O Hf O O O O O Hf O O O Hf Hf Hf O O Hf O O O Hf O O O O O O O O Hf O Hf Hf Hf Hf O O O O O O O O Hf Hf Hf Hf O O O Lu Lu O O O O O O Ge Ge O O O Ge Lu O Lu O O O O Ge", "tags": "1001111100110100100000001010110110011001000101000001100100111100111110012212212222211111122211212111212122211212122211221122112121112212122211111111111111111111111111", "positions_angstrom": [[5.616, 5.421, 9.97], [6.033, 1.217, 6.333], [3.886, 8.082, 8.649], [3.198, 4.534, 11.938], [1.059, 1.395, 11.839], [0.149, 6.87, 11.675], [10.004, 0.402, 9.976], [6.755, 4.346, 10.453], [4.447, 2.524, 8.059], [1.002, 2.716, 5.296], [3.267, 2.884, 12.347], [3.175, 4.124, 16.361], [8.086, 0.843, 8.018], [1.585, 8.009, 9.846], [3.244, 1.565, 8.589], [6.092, 9.52, 7.865], [1.607, 4.708, 11.656], [9.304, 9.105, 8.067], [6.905, 5.936, 6.061], [1.547, 9.244, 5.9], [5.449, 5.414, 8.312], [9.769, 4.477, 8.528], [0.288, 3.91, 7.428], [2.596, 6.413, 6.023], [7.459, 1.364, 14.278], [10.462, 9.365, 5.62], [7.933, 2.437, 11.794], [6.982, 0.121, 7.035], [0.284, 4.388, 15.482], [4.191, 4.944, 10.716], [2.14, 1.703, 5.911], [6.109, 6.824, 10.637], [9.464, 5.551, 15.358], [4.805, 9.402, 8.836], [7.857, 9.764, 5.967], [8.938, 3.378, 9.404], [2.612, 7.605, 12.346], [8.753, 5.523, 7.838], [1.642, 5.239, 5.425], [2.644, 1.558, 11.609], [5.622, 3.816, 6.16], [9.032, 7.354, 6.004], [8.516, 5.862, 6.274], [8.521, 1.764, 13.158], [4.952, 2.414, 6.509], [10.463, 0.255, 11.515], [9.152, 8.893, 6.432], [4.192, 6.049, 6.003], [2.104, 0.169, 5.359], [2.278, 7.878, 5.318], [9.487, 4.816, 5.413], [2.842, 1.921, 10.074], [0.575, 9.303, 11.967], [5.515, 5.344, 6.676], [2.284, 7.912, 8.4], [5.242, 9.51, 10.381], [2.138, 6.531, 7.578], [2.01, 1.713, 7.547], [8.774, 10.236, 9.104], [1.356, 7.934, 11.436], [0.179, 5.341, 11.173], [8.196, 3.717, 10.823], [3.814, 0.082, 8.427], [1.738, 9.137, 7.503], [0.202, 5.293, 9.567], [9.295, 0.377, 12.661], [3.638, 5.056, 13.412], [3.383, 0.237, 12.144], [4.192, 10.198, 13.455], [0.465, 4.179, 5.838], [3.65, 2.209, 5.561], [5.275, 8.997, 13.194], [7.279, 10.151, 23.638], [2.031, 3.14, 23.655], [4.899, 9.568, 18.324], [2.032, 10.145, 23.643], [4.475, 6.637, 23.704], [2.054, 8.752, 19.421], [5.904, 3.14, 22.164], [9.719, 3.144, 23.701], [7.279, 3.147, 23.631], [0.659, 10.145, 22.171], [9.721, 6.647, 23.695], [3.966, 5.267, 18.621], [8.668, 0.248, 18.589], [3.955, 7.937, 19.394], [5.834, 9.992, 16.385], [6.098, 1.346, 15.77], [7.507, 4.752, 19.606], [2.031, 6.647, 23.654], [4.475, 3.135, 23.699], [0.661, 3.146, 22.18], [4.826, 3.288, 17.969], [5.898, 3.237, 19.846], [10.044, 4.895, 21.886], [2.381, 0.112, 16.116], [2.068, 8.393, 21.692], [0.833, 10.202, 20.122], [6.024, 10.367, 19.785], [4.748, 1.085, 14.132], [7.316, 8.394, 21.686], [10.256, 6.695, 18.466], [10.042, 8.396, 21.88], [1.286, 6.674, 19.93], [2.071, 4.897, 21.698], [8.574, 8.395, 23.268], [3.323, 1.388, 23.277], [7.41, 1.438, 19.473], [3.023, 9.235, 17.375], [7.317, 4.903, 21.682], [1.893, 1.369, 19.548], [4.474, 10.137, 23.702], [0.338, 8.565, 18.14], [9.72, 10.145, 23.694], [8.57, 1.395, 23.265], [7.314, 1.396, 21.68], [1.228, 0.816, 17.692], [6.1, 6.31, 20.05], [10.043, 1.398, 21.881], [4.788, 1.388, 21.88], [6.407, 4.888, 17.623], [9.858, 6.663, 14.326], [4.793, 4.891, 21.889], [3.323, 8.387, 23.277], [5.631, 3.496, 15.524], [6.628, 8.56, 11.456], [8.571, 4.895, 23.269], [9.873, 10.27, 17.126], [5.905, 10.141, 22.169], [0.942, 3.193, 20.058], [6.432, 1.954, 17.68], [4.078, 1.641, 16.6], [2.067, 1.4, 21.692], [4.791, 8.389, 21.886], [3.239, 2.912, 19.11], [7.281, 6.646, 23.648], [9.583, 1.667, 16.29], [0.662, 6.646, 22.177], [5.91, 6.641, 22.174], [3.326, 4.888, 23.282], [2.211, 4.685, 19.643], [7.761, 8.451, 13.226], [1.146, 5.188, 17.922], [5.773, 6.446, 15.121], [3.582, 7.164, 14.133], [6.764, 8.427, 15.207], [8.654, 9.136, 15.871], [5.744, 7.772, 17.61], [8.863, 6.19, 19.634], [1.744, 2.009, 14.981], [3.244, 9.47, 14.555], [2.138, 6.667, 15.57], [0.08, 2.504, 15.195], [6.501, 5.012, 15.828], [9.714, 2.727, 13.699], [3.33, 10.452, 19.508], [0.652, 9.881, 15.433], [1.825, 5.172, 16.302], [3.658, 3.014, 14.614], [8.082, 4.715, 15.109], [9.771, 8.729, 14.046], [9.276, 4.653, 11.636], [9.307, 6.154, 16.83], [8.529, 3.108, 19.533], [7.921, 9.5, 10.27], [5.024, 6.676, 18.768]]}, "structure_after_r2SCAN": {"cell_angstrom": [10.5, 10.5, 29.0], "elements": "Si O O Si O O O O O O O O O O Si O O O O Si O Si O Si O O O Si O O Si O Si Si O O O O O Si O O Si Si Si Si Si O O O O O O Si Si O O O Si Si Si Si O O O O O O Si Si O O O O Hf O O Hf Hf O O Hf O O O O O Hf Hf O O Hf Hf O O Hf O O O O O Hf O O O Hf Hf Hf O O Hf O O O Hf O O O O O O O O Hf O Hf Hf Hf Hf O O O O O O O O Hf Hf Hf Hf O O O Lu Lu O O O O O O Ge Ge O O O Ge Lu O Lu O O O O Ge", "tags": "1001111100110100100000001010110110011001000101000001100100111100111110012212212222211111122211212111212122211212122211221122112121112212122211111111111111111111111111", "positions_angstrom": [[5.561, 5.49, 9.953], [6.033, 1.217, 6.333], [3.886, 8.082, 8.649], [3.101, 4.696, 11.86], [1.003, 1.518, 11.794], [0.028, 6.991, 11.574], [10.014, 0.458, 9.907], [6.668, 4.393, 10.429], [4.447, 2.524, 8.059], [1.002, 2.716, 5.296], [3.188, 3.044, 12.242], [3.048, 4.374, 16.17], [8.086, 0.843, 8.018], [1.526, 8.053, 9.794], [3.244, 1.565, 8.589], [6.092, 9.52, 7.865], [1.5, 4.844, 11.664], [9.304, 9.105, 8.067], [6.905, 5.936, 6.061], [1.547, 9.244, 5.9], [5.449, 5.414, 8.312], [9.769, 4.477, 8.528], [0.288, 3.91, 7.428], [2.596, 6.413, 6.023], [7.392, 1.426, 14.132], [10.462, 9.365, 5.62], [7.841, 2.476, 11.672], [6.982, 0.121, 7.035], [0.172, 4.62, 15.275], [4.093, 5.078, 10.636], [2.14, 1.703, 5.911], [6.077, 6.882, 10.619], [9.351, 5.768, 15.147], [4.805, 9.402, 8.836], [7.857, 9.764, 5.967], [8.9, 3.4, 9.38], [2.555, 7.668, 12.228], [8.753, 5.523, 7.838], [1.642, 5.239, 5.425], [2.578, 1.702, 11.537], [5.622, 3.816, 6.16], [9.032, 7.354, 6.004], [8.516, 5.862, 6.274], [8.456, 1.844, 13.028], [4.952, 2.414, 6.509], [10.45, 0.35, 11.449], [9.152, 8.893, 6.432], [4.192, 6.049, 6.003], [2.104, 0.169, 5.359], [2.278, 7.878, 5.318], [9.487, 4.816, 5.413], [2.759, 2.036, 10.004], [0.562, 9.407, 11.906], [5.515, 5.344, 6.676], [2.284, 7.912, 8.4], [5.233, 9.564, 10.374], [2.138, 6.531, 7.578], [2.01, 1.713, 7.547], [8.777, 10.249, 9.089], [1.276, 8.011, 11.372], [0.076, 5.446, 11.139], [8.118, 3.785, 10.76], [3.814, 0.082, 8.427], [1.738, 9.137, 7.503], [0.19, 5.316, 9.545], [9.25, 0.464, 12.557], [3.568, 5.226, 13.317], [3.345, 0.374, 11.995], [4.128, 10.375, 13.332], [0.465, 4.179, 5.838], [3.65, 2.209, 5.561], [5.208, 9.164, 13.129], [7.13, 10.541, 23.348], [1.882, 3.53, 23.365], [4.751, 9.936, 18.117], [1.882, 10.534, 23.353], [4.326, 7.026, 23.414], [1.91, 9.11, 19.152], [5.754, 3.53, 21.874], [9.57, 3.533, 23.411], [7.13, 3.537, 23.341], [0.509, 10.535, 21.881], [9.571, 7.037, 23.405], [3.823, 5.621, 18.331], [8.536, 0.581, 18.394], [3.842, 8.297, 19.15], [5.717, 10.301, 16.226], [6.014, 1.618, 15.586], [7.384, 5.139, 19.323], [1.882, 7.037, 23.364], [4.326, 3.524, 23.409], [0.511, 3.536, 21.89], [4.698, 3.614, 17.746], [5.772, 3.616, 19.594], [9.895, 5.284, 21.596], [2.258, 0.395, 15.885], [1.918, 8.782, 21.401], [0.694, 10.575, 19.828], [5.89, 10.742, 19.537], [4.642, 1.283, 13.983], [7.166, 8.784, 21.396], [10.111, 7.028, 18.19], [9.893, 8.786, 21.59], [1.144, 7.035, 19.639], [1.921, 5.287, 21.408], [8.424, 8.785, 22.978], [3.174, 1.777, 22.986], [7.303, 1.822, 19.231], [2.865, 9.538, 17.17], [7.168, 5.292, 21.392], [1.764, 1.743, 19.278], [4.325, 10.527, 23.412], [0.202, 8.892, 17.881], [9.571, 10.535, 23.404], [8.421, 1.785, 22.975], [7.165, 1.785, 21.39], [1.121, 1.144, 17.436], [5.961, 6.682, 19.749], [9.894, 1.788, 21.591], [4.638, 1.778, 21.59], [6.291, 5.185, 17.347], [9.848, 6.879, 14.166], [4.644, 5.281, 21.599], [3.174, 8.776, 22.987], [5.553, 3.734, 15.254], [6.609, 8.618, 11.441], [8.422, 5.284, 22.978], [9.751, 10.586, 16.958], [5.756, 10.53, 21.879], [0.799, 3.567, 19.766], [6.325, 2.296, 17.455], [3.977, 1.922, 16.42], [1.918, 1.789, 21.402], [4.642, 8.778, 21.596], [3.119, 3.274, 18.892], [7.131, 7.036, 23.358], [9.446, 1.99, 16.139], [0.512, 7.035, 21.887], [5.76, 7.031, 21.884], [3.177, 5.278, 22.992], [2.077, 5.045, 19.38], [7.681, 8.588, 13.194], [0.989, 5.502, 17.668], [5.677, 6.67, 14.876], [3.587, 7.361, 13.997], [6.646, 8.663, 15.188], [8.556, 9.37, 15.781], [5.59, 8.091, 17.298], [8.731, 6.585, 19.384], [1.638, 2.271, 14.784], [3.127, 9.665, 14.39], [2.07, 6.934, 15.38], [-0.024, 2.749, 15.02], [6.418, 5.242, 15.561], [9.618, 2.861, 13.516], [3.199, 10.819, 19.248], [0.515, 10.211, 15.223], [1.708, 5.434, 16.074], [3.567, 3.236, 14.458], [7.985, 4.939, 14.814], [9.672, 8.95, 13.956], [9.161, 4.767, 11.567], [9.105, 6.364, 16.612], [8.402, 3.494, 19.246], [7.934, 9.526, 10.264], [4.869, 7.028, 18.479]]}, "run_times": ["melt and quench of 2 cells with the learned potential PET-MAD, 64 runs (166 atoms): 2,081 to 5,269 s each on 4 vCPUs (AMD EPYC, Intel Xeon).", "r²SCAN relaxation, 128 runs (166 atoms): 111 to 739 s each on 16 vCPUs (AMD EPYC, Intel Xeon).", "HSE06 single point, 4 runs (166 atoms): 415 to 2,049 s each on 16 vCPUs (AMD EPYC, Intel Xeon)."]}